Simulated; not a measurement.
{"formula": "C17H16N2O5", "space_group": "Cc", "property": "relaxed structure and formation energy", "method": {"name": "r²SCAN+rVV10", "program": "dft", "known_error": "On molecular and organic crystals with hydrogen in our tests, none with a Hubbard U, it put 14 formation energies 0.1 eV per atom below their measured enthalpies, and made volumes 5% too small, on average. Its competing phases and elements may have used any of our builds. Put on one zero, their energies agreed within 0.13 meV per atom in nine of ten, but about one magnetic run in fifty ended in another state."}, "notes": ["The hull is built from a list of measured and predicted phases of these elements, in the same method. Most of those were relaxed by a learned potential and then loosely by DFT, which in a few left the potential's cell as it was.", "The formation energy leaves out zero-point energy, which matters with so much hydrogen.", "The cohesive energy is relative to free atoms, and not to free molecules.", "An organic compound can lie far above the hull and still keep, since its bonds change only over high barriers.", "The groups are judged by their atoms' distances, and leave out bonds to metals.", "A label such as C1 counts that element's sites, in the structure's order.", "The formation energy is relative to graphite, H₂ molecules, O₂ molecules and N₂ molecules.", "Our list of phases has no other structure of this formula, so none was compared."], "caution": "Some of these results are doubtful; see the notes after them.", "structure": {"cell": {"a": 17.337, "b": 11.55, "c": 7.499, "beta": 94.56}, "sites": [["C", "4a", 0, 0.0112, 0], ["C", "4a", 0.0005, 0.1169, 0.4758], ["C", "4a", 0.104, 0.3543, 0.1902], ["C", "4a", 0.1104, 0.472, 0.2267], ["C", "4a", 0.1664, 0.2837, 0.2417], ["C", "4a", 0.1764, 0.5206, 0.314], ["C", "4a", 0.1906, 0.1318, 0.8309], ["C", "4a", 0.2226, 0.1996, 0.7035], ["C", "4a", 0.234, 0.3306, 0.3262], ["C", "4a", 0.2384, 0.4492, 0.3624], ["C", "4a", 0.2376, 0.067, 0.9523], ["C", "4a", 0.302, 0.2535, 0.3783], ["C", "4a", 0.3031, 0.2048, 0.6969], ["C", "4a", 0.3174, 0.0718, 0.9447], ["C", "4a", 0.3507, 0.1407, 0.8193], ["C", "4a", 0.3726, 0.277, 0.2708], ["C", "4a", 0.4352, 0.3143, 0.4115], ["H", "4a", 0.0371, 0.1353, 0.3671], ["H", "4a", 0.026, 0.1591, 0.596], ["H", "4a", 0.0511, 0.3197, 0.1247], ["H", "4a", 0.1284, 0.1294, 0.8359], ["H", "4a", 0.1623, 0.1914, 0.2162], ["H", "4a", 0.1787, 0.3874, 0.8409], ["H", "4a", 0.185, 0.2492, 0.6098], ["H", "4a", 0.2122, 0.0137, 0.0512], ["H", "4a", 0.2908, 0.4846, 0.4296], ["H", "4a", 0.2843, 0.1628, 0.3636], ["H", "4a", 0.3611, 0.3432, 0.1688], ["H", "4a", 0.355, 0.0214, 0.0373], ["H", "4a", 0.3907, 0.1982, 0.2065], ["H", "4a", 0.4129, 0.143, 0.8153], ["H", "4a", 0.4432, 0.3487, 0.9368], ["H", "4a", 0.493, 0.2835, 0.3909], ["O", "4a", 0.051, 0.067, 0.079], ["O", "4a", 0.0499, 0.3503, 0.7161], ["O", "4a", 0.4155, 0.2667, 0.5715], ["O", "4a", 0.4361, 0.4397, 0.4156], ["O", "4a", 0.4938, 0.0083, 0.0669], ["N", "4a", 0.0468, 0.4519, 0.6665], ["N", "4a", 0.3319, 0.2774, 0.5667]], "relaxed_in": "r²SCAN+rVV10", "before_relaxation": {"source": "a measured one from the Crystallography Open Database", "space_group": "Cc", "cell": {"a": 17.912, "b": 11.628, "c": 7.701, "beta": 95.84}, "sites": [["C", "4a", 0, 0.021, 0], ["C", "4a", 0.0025, 0.1071, 0.4853], ["C", "4a", 0.1063, 0.3588, 0.2069], ["C", "4a", 0.1124, 0.4744, 0.2455], ["C", "4a", 0.1669, 0.288, 0.2576], ["C", "4a", 0.1762, 0.5216, 0.3337], ["C", "4a", 0.2, 0.1334, 0.8396], ["C", "4a", 0.2289, 0.2008, 0.7151], ["C", "4a", 0.2322, 0.3329, 0.3426], ["C", "4a", 0.2364, 0.4505, 0.3815], ["C", "4a", 0.248, 0.0687, 0.9545], ["C", "4a", 0.2996, 0.2561, 0.3912], ["C", "4a", 0.3054, 0.2051, 0.7028], ["C", "4a", 0.3234, 0.072, 0.9414], ["C", "4a", 0.3538, 0.1406, 0.818], ["C", "4a", 0.3657, 0.2798, 0.2829], ["C", "4a", 0.43, 0.3103, 0.4163], ["H", "4a", 0.0222, 0.1284, 0.3756], ["H", "4a", 0.0352, 0.1385, 0.5837], ["H", "4a", 0.0616, 0.3284, 0.1471], ["H", "4a", 0.1473, 0.1313, 0.8469], ["H", "4a", 0.1636, 0.2079, 0.2337], ["H", "4a", 0.1786, 0.3987, 0.8607], ["H", "4a", 0.1959, 0.2448, 0.6368], ["H", "4a", 0.2285, 0.0227, 0.0413], ["H", "4a", 0.2809, 0.4814, 0.4413], ["H", "4a", 0.2843, 0.1735, 0.3791], ["H", "4a", 0.3538, 0.3443, 0.2007], ["H", "4a", 0.3559, 0.0264, 0.0183], ["H", "4a", 0.3776, 0.2107, 0.2158], ["H", "4a", 0.4065, 0.1434, 0.8125], ["H", "4a", 0.4518, 0.3616, 0.987], ["H", "4a", 0.4779, 0.2768, 0.3824], ["O", "4a", 0.0503, 0.08, 0.0685], ["O", "4a", 0.0551, 0.3468, 0.7303], ["O", "4a", 0.4126, 0.2631, 0.5739], ["O", "4a", 0.435, 0.4347, 0.4239], ["O", "4a", 0.4976, 0.0111, 0.0912], ["N", "4a", 0.0502, 0.4486, 0.686], ["N", "4a", 0.3321, 0.2794, 0.5737]]}}, "values": {"formation_energy_eV_per_atom": -0.147, "energy_above_hull_meV_per_atom": 329, "cohesive_energy_eV_per_atom": 4.95, "band_gap_eV": 1.55, "gap_is_direct": true, "least_direct_gap_eV": 1.55, "density_g_per_cm3": 1.46, "volume_Å3_per_atom": 9.36, "magnetic_order": "none", "covalent_groups_of_non_metals_per_formula_unit": {"C17H16N2O5": 1}, "dimensions_of_bonding": 0, "is_polar": true, "nearest_neighbours_Å": {"C–H": 1.08, "C–O": 1.21, "O–N": 1.23, "C–C": 1.38, "C–N": 1.41}, "neighbours": {"C1": "2 O at 1.21 and 1.36 Å and 1 C at 1.49 Å", "C2": "3 H at 1.09 Å and 1 C at 1.49 Å", "C3, C5, C6, C7, C8, C10, C11, C14 and C15": "1 H at 1.08 Å and 2 C at 1.38 to 1.40 Å (C–C–C 118 to 121°)", "C4 and C13": "2 C at 1.39 to 1.40 Å and 1 N at 1.41 to 1.45 Å", "C9": "3 C (2 at 1.40 and 1 at 1.50 Å)", "C12": "1 H at 1.10 Å, 1 N at 1.49 Å and 2 C at 1.50 and 1.54 Å", "C16": "2 H at 1.09 Å (109° apart) and 2 C at 1.51 and 1.54 Å (C–C–C 104°)", "C17": "1 H at 1.09 Å, 2 O at 1.39 and 1.45 Å and 1 C at 1.51 Å", "H1, H2, H3, H4, H5, H6, H7, H8, H9, H10, H11, H12, H13, H14, H15 and H16": "1 C at 1.08 to 1.10 Å", "O1": "1 C at 1.21 Å", "O2 and O5": "1 N at 1.23 Å", "O3": "1 C at 1.39 Å and 1 N at 1.45 Å (C–O–N 105°)", "O4": "2 C at 1.36 and 1.45 Å (116° apart)", "N1": "2 O at 1.23 Å (124° apart) and 1 C at 1.45 Å", "N2": "2 C at 1.41 and 1.49 Å and 1 O at 1.45 Å"}, "lowest_mixture_of_other_formulas": [{"formula": "C", "share_of_atoms": 0.425}, {"formula": "NH3·H2O", "space_group": "Pbca", "share_of_atoms": 0.35, "formation_energy_eV_per_atom": -0.675}, {"formula": "H2O", "space_group": "R-3", "share_of_atoms": 0.225, "formation_energy_eV_per_atom": -1.067, "structure_is_from": "the Materials Project"}], "energy_above_that_mixture_meV_per_atom": 329}, "measured": ["Measured at 180 K: a = 17.912 Å, b = 11.628 Å, c = 7.701 Å and β = 95.84° (Mukherjee et al., Acta Crystallographica C, 1999; COD 2009111). The relaxed volume is 6.2% smaller. In the measured cell, the relaxed fractional coordinates put every atom but H within 0.22 Å of its measured place, and every H within 0.36 Å. A measured place of H is often rough, above all where it was found with X-rays, which hardly see H and put it too near the atom that it is bonded to."], "notes_on_the_results": {"notes": ["DFT reaches this structure both by itself and after a learned potential has taken the relaxation's first steps. No distortion of lower symmetry was looked for, except any that an order of spins or orbitals brings, so the crystal may be unstable against one.", "Its volume ends 6% smaller than in the measured structure from which it began. The calculation leaves out thermal and zero-point expansion.", "The strongest bonds, judged by their lengths, form separate C₁₇H₁₆O₅N₂ groups, and the shortest contact between those is H–H at 2.29 Å. Between atoms other than H it is C–O at 3.19 Å.", "No moments survive from a start with parallel spins.", "The band gap is direct, at a point near k = (1, 0, −0.27). The valence bands are as high at a point near k = (0.49, 0, −0.26), to within 0.01 eV. The conduction bands are as low at the zone-boundary point k = (1, 0, 0), to within 0.01 eV. Here k is in the reciprocal axes of the conventional cell.", "In our tests on crystals of molecules, so narrow a gap in r²SCAN+rVV10 was typically 25 to 40% narrower than HSE06's, which may itself be too narrow."]}, "run_times": {"relaxation_and_ground_state": ["The learned potential PET-MAD, first guess at the structure, which DFT may not use (80 atoms): 54 s on 4 vCPUs (AMD EPYC).", "r²SCAN+rVV10 single point, 2 runs (80 atoms, 12 k-points, spin-polarised): 25 s each on 16 vCPUs (Intel Xeon).", "r²SCAN+rVV10 relaxation, 4 runs (80 atoms): from 11 s (12 k-points, 2 steps) to 90 s (12 k-points, 16 steps) on 16 vCPUs, summing to 3.8 min.", "r²SCAN+rVV10 single point with band energies, 2 runs (80 atoms, 12 k-points): 47 s (bands at 38 k-points) and 79 s (bands at 45 k-points) on 16 vCPUs (Intel Xeon).", "Together these used 1.9 vCPU-hours."]}}